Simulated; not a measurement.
{"material": "amorphous SiO₂/largely crystalline HfO₂ with an oxide layer of 75% Sn and 25% Ga", "family": "dipole layers between amorphous silica and largely crystalline hafnia", "design": {"dopant": "Sn", "codopant": "Ga", "share": 25}, "added_cations_1e14_per_cm2": {"Ga": 1.81, "Sn": 5.44}, "method": "Learned potentials made this structure. NEP89 quenched the two films, and PET-MAD relaxed them, and then, with every mass set to 25 u, melted the middle of the stack at 5000 K, held it at 3200 K for 4.5 ps, cooled it to 1400 K in 9 ps and then to 100 K, and relaxed it. r²SCAN at 500 eV (PAW, Γ point, dipole correction) then relaxed it for up to 12 steps, towards 0.12 eV/Å. Atoms tagged 0 stayed where the potentials put them, and those tagged 2 moved as one body. The undoped stacks' and crystalline oxides' values were calculated beforehand in the DFT code, with the same PAW files. A threshold shift is the vacuum step of a blank, which is the same stack with a layer of HfO₂, less this stack's.", "check_against_measurements": "This method missed its check: for six elements, differences between mean shifts were 0.32 V off, where 0.25 was allowed and predicting no change gives 0.44. That supports a large change's direction, and not its size. The other quantities are unchecked. No measured shift was compared for Ga. No measured shift was compared for Sn.", "limits": "There is no silicon channel, gate metal or fixed charge, and the layer was put at the interface by hand. The potentials have no explicit long-range electrostatics. PET-MAD's energies favour large dipoles more than r²SCAN's do, so it probably exaggerates differences between layers. The slab's free faces can set its gap. The melt's height is fixed by an assumed volume for each oxide, which the added thickness mostly repeats.", "note": "This is one small glass. Its step scatters from glass to glass by 0.6 to 1.2 V, depending on the layer, so only the mean of many is a prediction. A state's shares are as the DFT code divides it among the atoms, and another division would give other shares.", "zero_of_the_shifts": "The blank only adds HfO₂ to HfO₂, which should shift nothing, yet its vacuum step lies 0.26 ± 0.05 V from that of the stack with no layer, for an unknown cause. So the zero of these shifts is unsure by about that much, and those from the blank were mostly more negative than the measured ones.", "threshold_shift_of_all_cells_V": {"mean": 0.114, "standard_error": 0.069, "cells": 120, "mean_from_the_stack_with_no_layer": 0.375}, "r2SCAN": {"vacuum_step_hafnia_less_silica_eV": -0.985, "slab_gap_eV": 3.056, "highest_filled_state_shares": {"O": 0.95, "Si": 0.0, "Hf": 0.05, "Sn": 0.0, "Ga": 0.0}, "lowest_empty_state_shares": {"O": 0.6, "Si": 0.05, "Hf": 0.04, "Sn": 0.31, "Ga": 0.01}, "threshold_shift_V": 0.189, "largest_force_left_eV_per_angstrom": 0.095, "dopants": {"Ga": {"effective_coordination_number": 4.32, "oxygen_bond_angstrom": 1.899, "share_of_its_oxygens_on_Si": 0.12, "share_of_its_oxygens_on_Hf": 0.88}, "Sn": {"effective_coordination_number": 4.85, "oxygen_bond_angstrom": 2.016, "share_of_its_oxygens_on_Si": 0.46, "share_of_its_oxygens_on_Hf": 0.46}}, "Si_O_Si_bridges": 42, "oxygens_on_one_Si": 12, "O_O_bonds": 0}, "structure_from_the_learned_potentials": {"cell_angstrom": [10.5, 10.5, 29.0], "elements": "O Si O O Si O O O Si O O O Si Si O O Si O O Si Si Si O O O O O O O Si Si O O Si O Si Si O Si O O O O O O O Si O O Si O Si O Si O Si O O O Si O O O Si O O Si Si O O O O O O Hf O O Hf O Hf O Hf O O Hf O O O O O O Hf O O Hf Hf O O Hf O Hf O O O O O O Hf Hf Hf O Hf O Hf Hf O Hf O O O O Hf O O O Hf Hf O O Hf O O O Hf O O Hf O O O Hf O O O O Sn O Sn O O O O Ga O O O O Sn O Ga O O O Sn Sn O Sn", "tags": "11101001111001111000000001101101110011010000100011111010011010010000101122212222121121212211212111112211211111222112112211221221122212111222122111111111111111111111111", "positions_angstrom": [[10.305, 0.006, 15.061], [9.285, 0.457, 11.056], [5.986, 6.164, 9.04], [5.727, 4.44, 7.256], [5.371, 9.858, 13.662], [9.86, 3.636, 5.856], [4.069, 10.345, 7.595], [7.272, 8.05, 10.344], [3.086, 2.246, 11.123], [6.863, 3.699, 9.527], [4.22, 2.508, 14.198], [3.89, 1.062, 5.252], [5.192, 7.603, 6.04], [7.288, 2.101, 9.483], [0.755, 5.027, 9.864], [3.244, 5.749, 9.079], [1.641, 6.16, 9.168], [2.062, 2.992, 5.605], [9.553, 6.292, 6.014], [6.739, 4.906, 8.413], [4.602, 10.347, 6.049], [10.162, 10.208, 6.482], [0.714, 2.523, 7.792], [4.682, 3.587, 5.168], [3.867, 2.398, 7.511], [4.588, 7.684, 10.337], [3.176, 1.341, 9.759], [0.279, 1.008, 5.685], [7.863, 1.267, 10.821], [8.42, 8.63, 9.327], [3.622, 2.554, 5.891], [1.728, 7.487, 10.112], [5.834, 1.365, 9.015], [5.961, 8.058, 11.299], [6.201, 0.14, 6.217], [4.479, 6.776, 8.884], [0.106, 1.593, 14.954], [0.036, 1.338, 10.375], [4.22, 1.172, 8.537], [4.507, 2.978, 11.323], [7.399, 4.626, 5.28], [4.439, 8.884, 5.342], [8.222, 4.952, 7.727], [5.248, 6.187, 5.246], [8.716, 2.123, 8.631], [1.017, 6.368, 7.722], [5.783, 4.693, 5.663], [9.318, 7.638, 8.35], [6.32, 0.576, 14.177], [0.743, 4.47, 11.395], [3.908, 10.477, 14.305], [3.066, 1.346, 13.866], [9.67, 0.059, 12.55], [8.778, 4.847, 6.18], [6.245, 6.974, 12.491], [7.301, 9.563, 6.72], [8.658, 9.953, 5.941], [2.812, 1.16, 12.297], [5.643, 8.519, 14.603], [10.303, 7.266, 7.106], [5.204, 5.034, 14.753], [10.142, 0.188, 8.036], [4.367, 7.405, 7.41], [9.81, 9.556, 13.825], [7.586, 9.566, 8.322], [0.325, 8.695, 6.452], [10.347, 1.604, 8.803], [0.586, 2.57, 6.177], [1.146, 5.761, 12.374], [6.732, 8.081, 6.317], [9.326, 9.52, 10.292], [5.661, 9.486, 12.086], [8.751, 9.444, 21.818], [5.252, 6.722, 22.017], [1.752, 8.196, 23.403], [7.181, 0.208, 20.101], [3.494, 1.8, 23.826], [10.498, 0.359, 22.296], [5.245, 4.192, 21.82], [10.498, 5.608, 22.303], [5.142, 5.032, 17.921], [5.254, 8.195, 23.407], [3.274, 0.092, 20.086], [8.935, 6.169, 13.604], [7.0, 0.358, 22.304], [3.589, 5.582, 20.103], [6.998, 1.797, 23.832], [3.429, 3.107, 19.927], [0.002, 9.491, 23.77], [1.75, 6.721, 22.015], [10.331, 8.162, 19.517], [0.229, 6.692, 18.142], [1.748, 1.472, 22.011], [8.809, 0.093, 18.03], [8.746, 2.944, 23.408], [1.846, 4.359, 19.735], [10.364, 7.165, 16.338], [8.1, 4.224, 15.476], [7.105, 1.324, 18.414], [6.129, 10.428, 17.12], [1.746, 2.943, 23.404], [7.005, 9.491, 23.78], [0.116, 4.6, 14.851], [0.345, 8.344, 13.544], [3.501, 7.051, 23.826], [9.577, 2.286, 13.975], [9.4, 5.031, 17.923], [5.252, 4.118, 19.744], [10.343, 1.347, 18.355], [4.054, 6.854, 14.46], [10.498, 1.796, 23.828], [3.5, 5.608, 22.302], [8.751, 6.722, 22.016], [1.6, 9.421, 19.681], [6.364, 4.765, 16.291], [8.748, 1.474, 22.014], [3.144, 1.532, 18.709], [10.485, 5.263, 20.152], [3.504, 9.494, 23.778], [0.003, 7.049, 23.831], [5.573, 2.262, 19.2], [8.634, 9.319, 19.642], [5.257, 9.442, 21.822], [5.25, 1.47, 22.018], [7.091, 4.991, 20.082], [8.753, 8.195, 23.404], [6.999, 5.607, 22.305], [6.487, 2.662, 16.706], [2.279, 6.47, 14.951], [3.499, 0.358, 22.301], [6.989, 4.24, 23.781], [1.756, 9.443, 21.817], [3.426, 8.178, 13.054], [5.246, 2.946, 23.406], [1.856, 5.435, 18.041], [10.434, 0.197, 20.152], [3.693, 6.691, 18.223], [8.74, 4.194, 21.823], [7.003, 7.048, 23.832], [1.746, 4.192, 21.821], [6.146, 8.354, 17.23], [10.491, 4.24, 23.777], [3.495, 4.243, 23.778], [3.803, 1.579, 16.898], [8.728, 2.595, 18.983], [2.665, 6.989, 11.77], [3.901, 5.595, 12.646], [0.371, 6.566, 14.467], [7.029, 6.747, 16.024], [2.106, 7.89, 18.525], [5.006, 8.013, 18.776], [1.913, 3.346, 11.316], [8.806, 4.353, 19.713], [8.342, 9.01, 14.222], [1.544, 0.224, 18.123], [10.317, 2.28, 16.47], [7.0, 3.831, 12.822], [7.408, 7.33, 14.108], [9.794, 3.973, 11.783], [9.715, 4.113, 16.372], [4.432, 7.234, 16.449], [1.282, 2.678, 18.852], [7.685, 8.11, 18.445], [8.835, 4.065, 13.514], [5.352, 1.337, 15.736], [1.71, 1.689, 14.645], [5.089, 3.982, 12.916]]}, "structure_after_r2SCAN": {"cell_angstrom": [10.5, 10.5, 29.0], "elements": "O Si O O Si O O O Si O O O Si Si O O Si O O Si Si Si O O O O O O O Si Si O O Si O Si Si O Si O O O O O O O Si O O Si O Si O Si O Si O O O Si O O O Si O O Si Si O O O O O O Hf O O Hf O Hf O Hf O O Hf O O O O O O Hf O O Hf Hf O O Hf O Hf O O O O O O Hf Hf Hf O Hf O Hf Hf O Hf O O O O Hf O O O Hf Hf O O Hf O O O Hf O O Hf O O O Hf O O O O Sn O Sn O O O O Ga O O O O Sn O Ga O O O Sn Sn O Sn", "tags": "11101001111001111000000001101101110011010000100011111010011010010000101122212222121121212211212111112211211111222112112211221221122212111222122111111111111111111111111", "positions_angstrom": [[10.318, -0.079, 15.021], [9.298, 0.433, 11.047], [5.989, 6.167, 9.032], [5.727, 4.44, 7.256], [5.348, 9.78, 13.65], [9.86, 3.636, 5.856], [4.069, 10.345, 7.595], [7.27, 8.029, 10.329], [3.075, 2.182, 11.113], [6.861, 3.694, 9.524], [4.219, 2.422, 14.154], [3.89, 1.062, 5.252], [5.192, 7.603, 6.04], [7.291, 2.094, 9.488], [0.808, 4.951, 9.837], [3.257, 5.731, 9.061], [1.652, 6.122, 9.156], [2.062, 2.992, 5.605], [9.553, 6.292, 6.014], [6.739, 4.906, 8.413], [4.602, 10.347, 6.049], [10.162, 10.208, 6.482], [0.714, 2.523, 7.792], [4.682, 3.587, 5.168], [3.867, 2.398, 7.511], [4.587, 7.658, 10.338], [3.149, 1.313, 9.733], [0.279, 1.008, 5.685], [7.875, 1.246, 10.816], [8.415, 8.62, 9.32], [3.622, 2.554, 5.891], [1.723, 7.438, 10.117], [5.831, 1.365, 9.02], [5.971, 8.012, 11.29], [6.201, 0.14, 6.217], [4.479, 6.776, 8.884], [0.093, 1.511, 14.871], [0.042, 1.322, 10.37], [4.22, 1.172, 8.537], [4.495, 2.918, 11.294], [7.399, 4.626, 5.28], [4.439, 8.884, 5.342], [8.222, 4.952, 7.727], [5.248, 6.187, 5.246], [8.718, 2.124, 8.633], [1.017, 6.368, 7.722], [5.783, 4.693, 5.663], [9.318, 7.638, 8.35], [6.298, 0.498, 14.157], [0.751, 4.412, 11.373], [3.886, 10.391, 14.287], [3.067, 1.26, 13.826], [9.721, -0.002, 12.521], [8.778, 4.847, 6.18], [6.266, 6.917, 12.463], [7.301, 9.563, 6.72], [8.658, 9.953, 5.941], [2.845, 1.056, 12.254], [5.639, 8.444, 14.588], [10.303, 7.266, 7.106], [5.217, 4.939, 14.705], [10.142, 0.188, 8.036], [4.367, 7.405, 7.41], [9.83, 9.475, 13.778], [7.586, 9.566, 8.322], [0.325, 8.695, 6.452], [10.347, 1.604, 8.803], [0.586, 2.57, 6.177], [1.152, 5.704, 12.343], [6.732, 8.081, 6.317], [9.329, 9.502, 10.279], [5.656, 9.427, 12.078], [8.733, 9.275, 21.736], [5.234, 6.552, 21.935], [1.734, 8.026, 23.321], [7.168, 0.067, 20.028], [3.475, 1.631, 23.745], [10.48, 0.19, 22.215], [5.227, 4.023, 21.738], [10.48, 5.439, 22.222], [5.134, 4.915, 17.862], [5.236, 8.026, 23.326], [3.246, -0.055, 20.006], [8.922, 6.094, 13.56], [6.981, 0.188, 22.222], [3.564, 5.426, 20.025], [6.979, 1.628, 23.75], [3.413, 2.955, 19.838], [-0.016, 9.322, 23.688], [1.731, 6.552, 21.933], [10.306, 8.018, 19.43], [0.216, 6.548, 18.071], [1.73, 1.302, 21.929], [8.79, -0.059, 17.951], [8.728, 2.775, 23.326], [1.825, 4.194, 19.655], [10.35, 7.039, 16.271], [8.098, 4.138, 15.409], [7.106, 1.187, 18.369], [6.098, 10.321, 17.07], [1.728, 2.774, 23.322], [6.987, 9.322, 23.698], [0.11, 4.498, 14.774], [0.357, 8.256, 13.503], [3.483, 6.882, 23.745], [9.541, 2.194, 13.908], [9.353, 4.905, 17.845], [5.231, 3.973, 19.67], [10.34, 1.18, 18.251], [4.06, 6.759, 14.429], [10.48, 1.627, 23.746], [3.481, 5.439, 22.22], [8.732, 6.553, 21.934], [1.581, 9.27, 19.602], [6.375, 4.685, 16.253], [8.73, 1.305, 21.933], [3.116, 1.381, 18.633], [10.465, 5.108, 20.069], [3.486, 9.324, 23.696], [-0.015, 6.88, 23.749], [5.574, 2.132, 19.129], [8.619, 9.17, 19.569], [5.239, 9.273, 21.74], [5.231, 1.301, 21.936], [7.08, 4.831, 19.994], [8.734, 8.026, 23.323], [6.98, 5.438, 22.223], [6.499, 2.585, 16.658], [2.284, 6.342, 14.87], [3.48, 0.188, 22.219], [6.971, 4.07, 23.7], [1.737, 9.273, 21.735], [3.436, 8.116, 13.039], [5.228, 2.776, 23.324], [1.83, 5.275, 17.962], [10.423, 0.047, 20.06], [3.668, 6.545, 18.169], [8.722, 4.025, 21.742], [6.985, 6.878, 23.75], [1.728, 4.023, 21.739], [6.093, 8.256, 17.201], [10.473, 4.07, 23.696], [3.476, 4.073, 23.696], [3.769, 1.491, 16.817], [8.735, 2.443, 18.906], [2.671, 6.934, 11.758], [3.928, 5.53, 12.574], [0.371, 6.468, 14.407], [7.023, 6.665, 15.985], [2.072, 7.735, 18.448], [4.928, 7.913, 18.726], [1.902, 3.268, 11.353], [8.794, 4.196, 19.637], [8.35, 8.945, 14.148], [1.537, 0.06, 18.028], [10.318, 2.18, 16.394], [6.995, 3.73, 12.763], [7.419, 7.265, 14.089], [9.787, 3.938, 11.732], [9.717, 4.002, 16.298], [4.424, 7.1, 16.403], [1.256, 2.513, 18.792], [7.618, 7.972, 18.413], [8.824, 3.99, 13.457], [5.353, 1.268, 15.711], [1.693, 1.627, 14.556], [5.087, 3.901, 12.881]]}, "run_times": ["melt and quench of 2 cells with the learned potential PET-MAD, 64 runs (167 atoms): 2,105 to 6,058 s each on 4 vCPUs (AMD EPYC, Intel Xeon).", "r²SCAN relaxation, 128 runs (167 atoms): 113 to 1,350 s each on 16 vCPUs (AMD EPYC, Intel Xeon).", "HSE06 single point, 4 runs (167 atoms): 551 to 1,048 s each on 16 vCPUs (Intel Xeon)."]}